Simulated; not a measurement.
{"film": "amorphous Y₂Si₂O₇", "guest": "Ti", "charge": "+3", "method": "Plane-wave PAW DFT in our DFT code, at Γ, in fixed periodic cells with one added atom of the guest. Many starts were proposed by a learned potential, and r²SCAN found every structure here, with a cutoff of 330 eV, coarse grids and a held total spin. Energies are single points at those structures, with a free spin and the program's search for lower electronic states, in r²SCAN, r²SCAN+rVV10 and PBEsol at 570 eV, and in HSE06 and DD-PBE0 at 510 eV. (The cutoffs are smooth, and the program's warnings quote their upper ends, 10% higher.) Another method may prefer another site, spin or path than r²SCAN's. DD-PBE0 is PBE0 with 1/ε∞ of exact exchange, here 0.32. A full shell with a wide gap was tested for a magnetic state only in r²SCAN. There is no spin–orbit coupling, and no thermal or zero-point term. A cell's highest filled and lowest empty Kohn–Sham levels are given where they lie at the guest, shifted for its images, which can put them outside the gap.", "cells": "The film is modelled by 5 periodic cells, with no surface, which were chosen from 8 for a low energy and a wide gap. They were quenched from the melt, with springs to keep hot anions from pairing: 5 by the learned potential NEP89, under 1 GPa, at a median of about 9 K/ps. The learned potential PET-MAD-S 1.6 then annealed each briefly and kept whichever of 210 or more local disturbances lowered it, and r²SCAN+rVV10 relaxed it to zero stress. This record uses 2 of them.", "check_against_measurements": "This film and charge haven't been checked. In the method's main check, which it missed, singly charged ions' barriers in SiO₂ and As₂Se₃ were about a quarter too low. Six looser comparisons were from 56% too low to 31% too high, and four disputed or doubtful measurements were missed by factors of 2 to 9.", "known_errors": "Cells' barriers scatter by a median 21% of their mean. A missed chain leaves a barrier too high, and a missed site too low. Searched twice as hard from another seed, 11 barriers under 2.8 eV moved by a mean of 7% (37% at worst). Higher ones are usually too high: 11 moved by a mean of 12% (39% at worst), mostly downwards. The RPA, at r²SCAN's structures, differed from 113 full shells' barriers by a mean of 4%, and VASP's r²SCAN from 14 barriers by 1%. In cells four times as large, 9 barriers at charge +1 moved by a mean of 1.4%, and 3 other saddles weren't found again. Real films have rarer and deeper traps, and other defects, than a few small cells do.", "film_alone": {"atoms_in_a_cell": {"O": 70, "Si": 20, "Y": 20}, "density_g_per_cm3": 4.04, "r²SCAN_permittivity_at_Γ_as_a_median_of_three_cells": {"static": 10.99, "optical": 3.09}, "gap_at_Γ_eV": {"r²SCAN": 4.9, "r²SCAN+rVV10": 4.79, "PBEsol": 4.26, "HSE06": 6.02, "DD-PBE0": 7.46}}, "definitions": "A cell's barrier is the highest top on the lowest chain of hops found that takes the guest from its lowest site to a site at least 10 Å away, and counts from the lowest site. The search, in r²SCAN, pulled the guest from the low sites in many directions, ran elastic bands between some of them, converged the saddles that mattered, and relaxed to both sides of each. The other methods were run only at the first site and r²SCAN's one or two highest tops, so they can miss their own highest. It's that atom's own barrier, with no field and no other defect. The charge is the whole cell's, and the barrier has no correction for its images. The film's strain energy is that of its atoms as they stand, with the guest taken away, over the untouched film. Its lasting change compares the last site with the first, each emptied and relaxed. Two of the film's atoms count as bonded up to 0.33 Å over their covalent radii's sum, unless both are Si, Ge, B or P and they share two or more N, O or C neighbours. A bond is listed as broken or made only if their distance also changes by over 0.5 Å, and a metal's contacts with metals, Si or Ge aren't listed.", "this_charge's_mean_energy_over_the_stablest_at_mid-gap_eV": {"r²SCAN": 0.0, "HSE06": 0.0}, "methods_spread_percent_of_r²SCAN's": 10, "methods_agree_on_the_cells'_order": true, "rates": {"about": "log₁₀ of the rate a second of such a move, from each method's mean barrier, with an assumed prefactor of 10¹³ a second, no field, and the film and the charge unchanged. An error of 0.2 eV is 1.5 powers of ten at 400 °C.", "100 °C": {"r²SCAN": -46.0, "r²SCAN+rVV10": -45.9, "PBEsol": -41.8, "HSE06": -46.7, "DD-PBE0": -47.5, "r²SCAN's_slowest_and_fastest_cells": [-55.7, -36.3]}, "400 °C": {"r²SCAN": -19.7, "r²SCAN+rVV10": -19.6, "PBEsol": -17.4, "HSE06": -20.1, "DD-PBE0": -20.5, "r²SCAN's_slowest_and_fastest_cells": [-25.1, -14.3]}}, "by_cell": {"cell 1": {"search": "17 paths that a learned potential proposed, 676 pulls (36 of them drawing together atoms of the film that had lost a bond) and 24 bands met 343 sites and 69 converged saddles, in 30,614 force calls, of which the last 7,243 gained little or nothing. It had gone on from a lower site that was found after it first ended.", "r²SCAN": {"lowest_site": {"film's_bonds_changed": {"broken": {"Y–O": 9, "Si–O": 1}, "made": {"Y–O": 5, "Si–O": 1}}, "neighbours_Å": "O 1.88, O 1.92, O 2.08, O 2.12, O 2.16", "guest's_Bader_charge_e": 1.98, "cell's_moment_μB": 1.0, "guest's_Hirshfeld_moment_μB": 0.87, "highest_filled_level": {"over_the_film's_valence_edge_eV": 2.2, "share_on_the_guest": 0.8}, "lowest_empty_level": {"over_the_film's_valence_edge_eV": 3.65, "share_on_the_guest": 0.72}, "film's_strain_energy_eV": 5.57, "atoms_within_3.6_Å_of_the_guest_xyz": "O 1.81 0.33 -0.39; O -0.67 -0.76 1.64; O -0.53 0.48 -1.96; O -0.14 2.11 0.19; O 0.84 -1.96 -0.31; Si -1.67 2.63 0.01; O -2.75 1.52 0.49; Y 2.05 2.53 -0.62; O 2.45 0.17 2.26; Y 2.26 -0.60 -2.42; Y 2.96 -1.44 0.72; Si 0.47 -3.03 -1.49; Si -1.19 1.78 -2.69; Y -1.51 -2.99 0.94; Y -2.63 0.39 2.39"}, "highest_top": {"distance_from_the_lowest_site_Å": 9.1, "film's_bonds_changed_since_then": {"broken": {"Y–O": 17, "Si–O": 1}, "made": {"Y–O": 15, "Si–O": 1}}, "neighbours_Å": "O 1.95, O 1.96, O 2.05, O 2.05, O 2.35", "guest's_Bader_charge_e": 2.01, "cell's_moment_μB": 1.0, "guest's_Hirshfeld_moment_μB": 0.87, "highest_filled_level": {"over_the_film's_valence_edge_eV": 0.43, "share_on_the_guest": 0.77}, "lowest_empty_level": {"over_the_film's_valence_edge_eV": 1.73, "share_on_the_guest": 0.77}, "film's_strain_energy_eV": 6.49, "atoms_within_3.6_Å_of_the_guest_xyz": "O 0.06 1.23 1.52; O -0.79 1.43 -1.08; O 0.89 -1.29 1.32; O -1.61 -1.28 -0.01; O 0.36 -1.90 -1.33; O 0.84 0.52 -2.78; Si -1.17 -2.46 -1.16; Y -1.28 0.01 -2.95; Si 0.10 -1.76 2.72; Y 2.12 0.69 2.36; Si -2.56 -1.48 1.37; Si -0.26 2.93 -1.63; Si -0.95 2.36 2.25; O -3.04 0.01 1.67; Y 2.66 -2.24 0.01; O -1.46 -2.11 2.38; O 0.63 3.52 -0.37; O 3.50 -0.26 0.78"}, "hops": [{"top_eV": 3.53, "neighbours_at_the_top_Å": "O 1.85, O 1.95, O 2.19, O 2.22, O 2.34, O 2.40, O 2.41", "next_site_eV": 2.1, "neighbours_there_Å": "O 1.79, O 2.00, O 2.02, O 2.13, O 2.19, O 2.36", "guest_moves_Å": 4.0, "film's_largest_move_Å": 3.0, "lesser_sites_passed": 4}, {"top_eV": 2.82, "neighbours_at_the_top_Å": "O 1.81, O 2.02, O 2.03, O 2.11, O 2.18, O 2.35", "next_site_eV": 1.9, "neighbours_there_Å": "O 1.81, O 2.04, O 2.05, O 2.05, O 2.14, O 2.45", "guest_moves_Å": 0.1, "film's_largest_move_Å": 1.1}, {"top_eV": 3.96, "neighbours_at_the_top_Å": "O 1.82, O 1.96, O 1.97, O 2.17, O 2.65", "next_site_eV": 1.97, "neighbours_there_Å": "O 1.81, O 2.00, O 2.12, O 2.24, O 2.26", "guest_moves_Å": 4.0, "film's_largest_move_Å": 1.4, "lesser_sites_passed": 2}, {"top_eV": 2.87, "neighbours_at_the_top_Å": "O 1.83, O 2.16, O 2.17, O 2.19, O 2.20, O 2.28", "next_site_eV": 1.34, "neighbours_there_Å": "O 1.83, O 2.14, O 2.17, O 2.19, O 2.19, O 2.28", "guest_moves_Å": 1.9, "film's_largest_move_Å": 1.3, "lesser_sites_passed": 2}, {"top_eV": 5.08, "neighbours_at_the_top_Å": "O 1.95, O 1.96, O 2.05, O 2.05, O 2.35", "next_site_eV": 3.78, "neighbours_there_Å": "O 1.92, O 1.98, O 1.98, O 2.08, O 2.23", "guest_moves_Å": 6.0, "film's_largest_move_Å": 2.3, "lesser_sites_passed": 11}, {"top_eV": 4.87, "top_is": "the highest point of a pull or a band, as no saddle converged", "neighbours_at_the_top_Å": "O 1.90, O 1.91, O 1.96, O 2.25, O 2.77, O 2.86, Y 3.15", "next_site_eV": 4.5, "neighbours_there_Å": "O 1.88, O 1.98, O 2.01, O 2.02, O 2.37", "guest_moves_Å": 1.3, "film's_largest_move_Å": 1.0}], "film's_bonds_changed_at_the_end": {"broken": {"Y–O": 25, "Si–O": 2}, "made": {"Y–O": 24, "Si–O": 2}}, "lasting_change_in_the_film_eV": 0.18}}, "cell 2": {"search": "11 paths that a learned potential proposed, 819 pulls (45 of them drawing together atoms of the film that had lost a bond) and 17 bands met 406 sites and 63 converged saddles, in 34,123 force calls, of which the last 7,263 gained little or nothing. It had gone on from a lower site that was found after it first ended.", "r²SCAN": {"lowest_site": {"film's_bonds_changed": {"broken": {"Y–O": 29, "Si–O": 1}, "made": {"Y–O": 24, "Si–O": 2}}, "neighbours_Å": "O 1.86, O 2.00, O 2.08, O 2.10, O 2.10", "guest's_Bader_charge_e": 2.04, "cell's_moment_μB": 1.0, "guest's_Hirshfeld_moment_μB": 0.88, "highest_filled_level": {"over_the_film's_valence_edge_eV": 2.14, "share_on_the_guest": 0.81}, "lowest_empty_level": {"over_the_film's_valence_edge_eV": 3.68, "share_on_the_guest": 0.76}, "film's_strain_energy_eV": 5.09, "atoms_within_3.6_Å_of_the_guest_xyz": "O 0.07 1.81 -0.42; O 0.75 -1.07 1.51; O 1.62 -0.28 -1.28; O -1.69 0.49 1.15; O -1.23 -1.24 -1.17; O 0.34 1.85 2.17; Si 0.38 2.82 0.81; Si -1.31 1.00 2.66; O 3.00 0.45 0.84; Si 3.08 0.33 -0.76; O -1.97 1.42 -2.27; Si 0.89 -0.88 3.14; Y -3.25 0.98 -0.49; Si -2.48 -2.27 -0.88; Y -1.16 -0.44 -3.32"}, "highest_top": {"distance_from_the_lowest_site_Å": 3.4, "film's_bonds_changed_since_then": {"broken": {"Y–O": 7, "Si–O": 1}, "made": {"Y–O": 9}}, "neighbours_Å": "O 1.84, O 1.90, O 2.12, O 2.21, O 2.34, O 2.62", "guest's_Bader_charge_e": 1.93, "cell's_moment_μB": 1.0, "guest's_Hirshfeld_moment_μB": 0.84, "highest_filled_level": {"over_the_film's_valence_edge_eV": 1.16, "share_on_the_guest": 0.75}, "lowest_empty_level": {"over_the_film's_valence_edge_eV": 2.31, "share_on_the_guest": 0.72}, "film's_strain_energy_eV": 5.59, "atoms_within_3.6_Å_of_the_guest_xyz": "O -1.32 0.97 0.85; O -1.13 -1.18 -0.97; O 1.94 0.12 -0.82; O 1.02 1.81 0.76; O 1.62 -0.34 1.65; Si 2.30 0.75 0.63; O -0.40 2.02 -1.62; Si 0.35 2.78 -0.43; O 0.99 -2.53 -1.56; Y -3.06 0.10 -0.72; Si -0.63 -2.55 -1.74; Y 0.04 0.75 3.11; O -2.00 -2.05 1.58"}, "hops": [{"top_eV": 2.29, "neighbours_at_the_top_Å": "O 1.93, O 1.97, O 2.06, O 2.27, O 2.37, O 2.43", "next_site_eV": 1.74, "neighbours_there_Å": "O 1.91, O 1.96, O 1.99, O 2.01, O 2.56", "guest_moves_Å": 1.8, "film's_largest_move_Å": 1.8}, {"top_eV": 3.65, "neighbours_at_the_top_Å": "O 1.84, O 1.90, O 2.12, O 2.21, O 2.34, O 2.62", "next_site_eV": 1.88, "neighbours_there_Å": "O 1.89, O 2.04, O 2.07, O 2.14, O 2.21, O 2.27", "guest_moves_Å": 4.2, "film's_largest_move_Å": 1.6, "lesser_sites_passed": 3}, {"top_eV": 2.81, "neighbours_at_the_top_Å": "O 1.91, O 1.97, O 1.98, O 2.21, O 2.26, O 2.31", "next_site_eV": 2.53, "neighbours_there_Å": "O 1.92, O 1.93, O 1.94, O 1.96, O 2.19", "guest_moves_Å": 2.0, "film's_largest_move_Å": 1.2, "lesser_sites_passed": 1}, {"top_eV": 3.29, "neighbours_at_the_top_Å": "O 1.81, O 1.88, O 1.91, O 2.01, O 2.75", "next_site_eV": 1.62, "neighbours_there_Å": "O 1.88, O 1.95, O 2.04, O 2.05, O 2.05, O 2.64", "guest_moves_Å": 2.7, "film's_largest_move_Å": 1.8, "lesser_sites_passed": 3}, {"top_eV": 2.42, "neighbours_at_the_top_Å": "O 1.87, O 1.97, O 2.03, O 2.11, O 2.53, O 2.68", "next_site_eV": 2.15, "neighbours_there_Å": "O 1.85, O 2.00, O 2.06, O 2.08, O 2.46", "guest_moves_Å": 1.4, "film's_largest_move_Å": 1.7}, {"top_eV": 3.17, "top_is": "a site with next to no barrier beside it", "neighbours_at_the_top_Å": "O 1.85, O 2.04, O 2.10, O 2.23, O 2.47, O 2.50", "next_site_eV": 2.2, "neighbours_there_Å": "O 1.82, O 2.05, O 2.14, O 2.18, O 2.21, O 2.31", "guest_moves_Å": 2.0, "film's_largest_move_Å": 0.6, "lesser_sites_passed": 1}], "film's_bonds_changed_at_the_end": {"broken": {"Y–O": 13}, "made": {"Y–O": 18}}, "lasting_change_in_the_film_eV": -1.04}}}, "run_times": ["further relaxations at one charge, in r²SCAN at the searches' cutoff, in our DFT code, 2 runs (111 atoms): 133 to 135 s each on one H100.", "a stretch of the search for hops, in r²SCAN at the searches' cutoff, in our DFT code, 9 runs (111 atoms): 69 to 4,289 s each on one H100.", "searches for saddles and their ends with a learned potential, and not DFT, 8 runs (111 atoms): 398 to 798 s each on one shared H100.", "saddles from proposed paths, in r²SCAN at the searches' cutoff, in our DFT code, 4 runs (111 atoms): 131 to 484 s each on one H100.", "bands that could complete a lower chain, in r²SCAN at the searches' cutoff, in our DFT code, 3 runs (111 atoms): 61 to 165 s each on one H100.", "relaxations of the film with the guest taken out, in r²SCAN at the searches' cutoff, in our DFT code, 4 runs (110 atoms): 217 to 544 s each on 4 vCPUs (AMD EPYC 9755).", "single points in r²SCAN, with the search for lower states, in our DFT code, 10 runs (110 to 111 atoms): 191 to 913 s each on 8 vCPUs (AMD EPYC 9755).", "single points in r²SCAN, then r²SCAN+rVV10, then PBEsol, with the search for lower states, in our DFT code, 4 runs (111 atoms): 178 to 350 s each on 8 vCPUs (AMD EPYC 9755).", "single points in HSE06, then DD-PBE0, with the search for lower states, in our DFT code, 4 runs (111 atoms): 35 to 39 s each on one H100."]}